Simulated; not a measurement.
{"formula": "CdZn(SCN)4", "space_group": "I-4", "property": "electric field gradients and quadrupole couplings", "method": {"name": "r²SCAN", "program": "dft", "known_error": "In our tests on 74 crystals, 83 quadrupole couplings of various elements lay typically 10% from the measured ones, and within 25% four times in five, though small ones can be far off."}, "notes": ["The gradients are for atoms at rest. Vzz is the tensor's principal value of largest size. A coupling is the size of eQVzz/h, for the isotope's tabulated quadrupole moment Q (Stone, IAEA, INDC(NDS)-0833, 2021).", "The remaining notes are on the crystal's structure and ground state.", "The gap in r²SCAN is typically 20 to 30% too narrow, by our tests."], "structure": {"cell": {"a": 11.116, "c": 4.548}, "sites": [["Cd", "2a", 0, 0, 0], ["Zn", "2c", 0, 0.5, 0.25], ["C", "8g", 0.0734, 0.2753, 0.8849], ["N", "8g", 0.0441, 0.3611, 0.0131], ["S", "8g", 0.1179, 0.1571, 0.6993]], "relaxed_in": "r²SCAN", "starting_structure": "a measured one from the Crystallography Open Database"}, "values": {"sites": {"Cd": {"Vzz_1e21_V_per_m2": 4.0, "asymmetry": 0.0}, "Zn": {"Vzz_1e21_V_per_m2": 1.09, "asymmetry": 0.0, "isotope": "67Zn", "quadrupole_coupling_size_MHz": 3.23, "highest_NQR_line_MHz": 0.969}, "C": {"Vzz_1e21_V_per_m2": -3.18, "asymmetry": 0.03}, "N": {"Vzz_1e21_V_per_m2": -2.55, "asymmetry": 0.64, "Vzz_axis": "towards a neighbouring C", "isotope": "14N", "quadrupole_coupling_size_MHz": 1.26, "highest_NQR_line_MHz": 1.14}, "S": {"Vzz_1e21_V_per_m2": 20.9, "asymmetry": 0.51, "isotope": "33S", "quadrupole_coupling_size_MHz": 35.0, "highest_NQR_line_MHz": 18.3}}}, "ground_state": {"method": "r²SCAN", "program": "dft", "energy_above_hull_meV_per_atom": 271, "magnetic_order": "none"}, "notes_on_the_results": {"notes": ["By Löwdin's projections, N's p orbital along the axis of Vzz holds 1.48 electrons, and the two across it 1.26 each on average. These counts move charge from anions to cations, so they compare only between sites with like neighbours, and to about 0.03 electron. In our tests such counts followed large changes of a gradient, but not always those of about 10%."]}, "run_times": {"this_property": ["r²SCAN single point with electric field gradients (14 atoms, 160 k-points): 17 s on 4 vCPUs (AMD EPYC).", "r²SCAN single point (14 atoms, 160 k-points): 21 s on 4 vCPUs (AMD EPYC).", "Together these used 2.5 vCPU-minutes."]}}